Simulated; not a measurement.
{"formula": "MnTiSnO6", "space_group": "P4_2nm", "property": "electric field gradients and quadrupole couplings", "method": {"name": "r²SCAN+U (U = 1.7 eV on Mn and 1.4 eV on Ti)", "program": "dft", "known_error": "In our tests on 74 crystals, none a known magnet or with a U, 83 quadrupole couplings lay typically 10% from the measured ones, but small ones can be far off, and in four salts with nearly degenerate d orbitals Fe's Mössbauer splittings were mostly 1.6 to 3 times too large."}, "notes": ["The gradients are for atoms at rest. Vzz is the tensor's principal value of largest size. A coupling is the size of eQVzz/h, for the isotope's tabulated quadrupole moment Q (Stone, IAEA, INDC(NDS)-0833, 2021). A site's number counts its element's sites in the structure's order.", "Spin–orbit coupling is left out, which can move the gradients at and beside Sn. In our tests it moved some heavy elements' by next to nothing, and Bi's in Bi₂Se₃ by over half.", "The gradients are those of the magnetic state, whose order, uneven filling of the orbitals or slight distortion can give a site a gradient or an asymmetry that the structure's symmetry forbids. Where it makes a site's atoms differ, the largest is given. An NQR line leaves out the hyperfine field of that order, which would split it.", "The remaining notes are on the crystal's structure and ground state.", "In our tests on oxides, the gap in r²SCAN with a U missed measured ones by 0.5 eV on average, and was about as often too wide as too narrow.", "r²SCAN+U can choose the wrong magnetic order, or give one to a crystal that really has none."], "caution": "Some of these results are doubtful; see the notes after them.", "structure": {"cell": {"a": 4.589, "c": 9.057}, "sites": [["Mn", "2a", 0, 0, 0], ["Ti", "2a", 0, 0, 0.333], ["Sn", "2a", 0, 0, 0.6662], ["O", "4c", 0.1846, 0.1846, 0.1633], ["O", "4c", 0.1959, 0.1959, 0.8431], ["O", "4c", 0.2052, 0.2052, 0.4931]], "relaxed_in": "r²SCAN+U (U = 1.7 eV on Mn and 1.4 eV on Ti)", "starting_structure": "a calculated one from the Alexandria database"}, "values": {"sites": {"Mn": {"Vzz_1e21_V_per_m2": -0.66, "asymmetry": 0.85, "Vzz_axis": "along c", "isotope": "55Mn", "quadrupole_coupling_size_MHz": 5.28, "highest_NQR_line_MHz": 1.43}, "Ti": {"Vzz_1e21_V_per_m2": 2.08, "asymmetry": 0.85, "isotope": "49Ti", "quadrupole_coupling_size_MHz": 12.4, "highest_NQR_line_MHz": 2.46}, "Sn": {"Vzz_1e21_V_per_m2": -4.61, "asymmetry": 0.76}, "O1": {"Vzz_1e21_V_per_m2": -7.4, "asymmetry": 0.97, "isotope": "17O", "quadrupole_coupling_size_MHz": 4.58, "highest_NQR_line_MHz": 1.22}, "O2": {"Vzz_1e21_V_per_m2": -8.89, "asymmetry": 0.42, "isotope": "17O", "quadrupole_coupling_size_MHz": 5.5, "highest_NQR_line_MHz": 1.6}, "O3": {"Vzz_1e21_V_per_m2": -8.94, "asymmetry": 0.85, "isotope": "17O", "quadrupole_coupling_size_MHz": 5.54, "highest_NQR_line_MHz": 1.5}}}, "ground_state": {"method": "r²SCAN+U", "program": "dft", "energy_above_hull_meV_per_atom": 44, "magnetic_order": "antiferromagnetic"}, "notes_on_the_results": {"notes": ["By Löwdin's projections, Mn's d orbitals hold 4.91 electrons, and dxy + dx²−y² − (dxz + dyz)/2 − dz² is +0.04, with z along the axis of Vzz. These counts move charge from anions to cations, so they compare only between sites with like neighbours, and to about 0.03 electron. A positive imbalance makes Vzz more positive, but uneven p orbitals, which aren't counted, often outweigh it.", "Where the asymmetry is near 1, Vzz's sign and axis say little."]}, "run_times": {"this_property": ["r²SCAN+U single point with electric field gradients (36 atoms, 100 k-points, spin-polarised): 35 s on 16 vCPUs (AMD EPYC).", "r²SCAN+U single point (36 atoms, 100 k-points, spin-polarised): 37 s on 16 vCPUs (AMD EPYC).", "Together these used 19 vCPU-minutes."]}}